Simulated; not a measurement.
{"formula": "Bi2CuS3", "space_group": "P-1", "property": "orbital make-up of the electronic states", "method": {"name": "r²SCAN+rVV10, with Löwdin's projections of the states", "program": "our DFT code", "known_error": "In our tests on 61 crystals, our DFT code and VASP agreed within 0.05 eV on a centre and 1 point on a share nine times in ten, but another choice of orbitals often changes a share by 10 to 60% of itself, and typically moves a centre by 0.1 eV, or by 0.3 for an early metal's d and 0.7 for a metal's p."}, "notes": ["Our DFT code projects the states on free atoms' orbitals, made orthogonal by Löwdin's method, and our own script averages over energy, so counts and shares are approximate.", "A shell's centre is the mean energy of the middle 80% of its filled states, over all its element's atoms, and its marks are the means around their 10% and 90% points. Its count includes its share of the bonds, so a formally empty shell has one too.", "Energies are from the valence-band top, and states are counted down to −12 eV, or −17 for Bi 6s, Bi 6p and S 3p. A shell may have gaps between its marks, so its centre is a mean and needn't be a level. Weight in a distant band can pull a mark far out, and the centre too.", "The shares of the highest filled and the lowest empty state are means over any states that are degenerate with them. Those within 0.3 eV can differ, since a flatter band nearby can outweigh that state.", "The rest of the states lies in shells that aren't named, such as most elements' outer s, or in no orbital, as between the atoms. Most metals' empty p shells aren't projected on, so their neighbours' counts and shares take in part of that weight.", "These states are calculated without spin–orbit coupling, which would split Bi 6p, and could mix or swap the make-up of the band edges.", "The remaining notes are on the crystal's structure and ground state.", "The ground state's band edges weren't searched for again with spin–orbit coupling, so its gap with that may be too wide. The ground state's two gaps alone don't show whether spin–orbit coupling has inverted the bands.", "r²SCAN+rVV10 puts Cu's and Ag's filled d levels too high, so such a compound's gap is typically 0.6 to 1.1 eV too narrow, and can close."], "values": {"filled_shells": {"Bi 6s": {"electrons_per_atom": 1.9, "centre_eV": -10.85, "lower_mark_eV": -14.3, "upper_mark_eV": -4.7}, "Bi 6p": {"electrons_per_atom": 2.4, "centre_eV": null, "lower_mark_eV": null, "upper_mark_eV": -1.2}, "Cu 3d": {"electrons_per_atom": 9.7, "centre_eV": -2.53, "lower_mark_eV": -4.1, "upper_mark_eV": -1.2}, "S 3p": {"electrons_per_atom": 4.7, "centre_eV": -3.4, "lower_mark_eV": -5.9, "upper_mark_eV": -1.1}}, "shares_within_0.3_eV_of_the_valence_band_top_percent": {"S 3p": 42, "Bi 6p": 31, "Cu 3d": 19, "Bi 6s": 2, "the rest": 6}, "shares_within_0.3_eV_of_the_conduction_band_bottom_percent": {"Bi 6p": 59, "S 3p": 15, "Cu 3d": 8, "Bi 6s": 1, "the rest": 18}, "shares_of_the_highest_filled_state_percent": {"S 3p": 42, "Bi 6p": 33, "Cu 3d": 17, "Bi 6s": 2, "the rest": 6}, "shares_of_the_lowest_empty_state_percent": {"Bi 6p": 59, "S 3p": 11, "Cu 3d": 8, "Bi 6s": 1, "the rest": 21}}, "structure": {"cell": {"a": 6.75, "b": 7.409, "c": 13.277, "alpha": 91.19, "beta": 85.68, "gamma": 63.19}, "sites": [["Bi", "2i", 0.0912, 0.215, 0.4233], ["Bi", "2i", 0.0567, 0.0388, 0.8323], ["Bi", "2i", 0.2996, 0.4082, 0.9242], ["Bi", "2i", 0.3502, 0.4212, 0.3163], ["Cu", "2i", 0.2426, 0.2022, 0.6138], ["Cu", "2i", 0.3379, 0.124, 0.1438], ["S", "2i", 0.0697, 0.2322, 0.0256], ["S", "2i", 0.0673, 0.371, 0.7692], ["S", "2i", 0.2623, 0.8968, 0.6411], ["S", "2i", 0.2791, 0.4448, 0.534], ["S", "2i", 0.3376, 0.8754, 0.2311], ["S", "2i", 0.4858, 0.6912, 0.8912]], "relaxed_in": "r²SCAN+rVV10", "starting_structure": "a calculated one from the Alexandria database"}, "ground_state": {"method": "r²SCAN+rVV10", "program": "our DFT code", "energy_above_hull_meV_per_atom": 127, "magnetic_order": "none"}, "notes_on_the_results": {"notes": ["Part of Bi 6p lies far down, among the s bands, which pull its lower mark down to −11.1 eV, and can pull its centre too, which comes out at −4.29 eV, so neither is given as a value."]}, "run_times": {"this_property": ["Our DFT code, r²SCAN+rVV10 single point with density of states (24 atoms, 75 k-points, 450-point k-mesh for the density of states): 2.4 min on 16 vCPUs (AMD EPYC)."]}}